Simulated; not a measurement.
{"fragment": "CHCHCCHCHC", "formula": "C6H4", "face": "Co(0001)", "about": "Part of a network of reactions for the thermal atomic layer deposition of Co on itself. The slab was cut from the crystal at rev-vdW-DF2's lattice (a = 2.478, c = 4.003 Å), and is 6.0 Å thick, with its lowest 50% of atoms held. It's a magnet in rev-vdW-DF2, with up to 1.7 μB on an atom, and the learned potentials that proposed its structures take no spin. In rev-vdW-DF2's tests of this slab with Cl, CO and an adatom, a finer k-mesh than the energies' moved an energy of adsorption by up to 0.02 eV (1.2%), a wider cell (where the site was the same) by 0.01 eV (0.7%), and more held layers by 0.02 eV (0.9%), where the percentages are of those energies' mean size. r²SCAN+rVV10 makes the clean slab a stronger magnet than rev-vdW-DF2 does (1.80 μB an atom against 1.67), and can stand apart on it: counted from CH₄ and H₂, it puts a C atom 0.67 eV higher, against at most 0.13 on the pure metals without spin.", "method": "Plane-wave PAW DFT. rev-vdW-DF2 made the structures and vibrations, from starts that learned potentials proposed, and r²SCAN+rVV10, optB88-vdW and RPBE are single points on those structures. optB88-vdW is close kin to rev-vdW-DF2, so their agreement shows little, and RPBE has no dispersion, so it binds large fragments too weakly. A star marks what is adsorbed. Each fragment is alone in its cell on a clean face, where a film that grows is crowded and rough. Energies are electronic, with no zero-point energy unless they say so. The slab is Co64, with its lowest 32 atoms held, in a cell of 0.85 nm² by 22.5 Å, with a dipole correction. Its k-mesh is 2×2 shifted for structures and 3×3 shifted for energies, which are extrapolated from a Gaussian smearing of 0.2 eV. Each energy had a search for lower electronic states. rev-vdW-DF2's also tested for a magnet, and the other methods have spin only where it found one. Free molecules and solids were relaxed in rev-vdW-DF2 too, in cells and meshes of their own, and each method has one cutoff for them and the slab. Atoms count as bonded within 1.22 times the sum of their covalent radii plus 0.1 Å, and hollows of different stacking aren't told apart. Wavenumbers are with the slab held still, so by the reduced mass the stretch of a bond to one of its atoms is too low, by up to about half where that atom is much the lighter.", "search": "The learned potential PET-MAD relaxed 112 starts, which were made by docking it at random sites. It then tried 96 changes to the lowest. Another learned potential relaxed 144 more starts. DFT relaxed 3 of the proposed structures.", "known_errors": ["Against 9 binding energies of H, O and small molecules on Ru, Rh and Ir, derived from measurements, the mean absolute error was 0.33 eV (29% of the mean size) in rev-vdW-DF2, 0.49 (43%) in r²SCAN+rVV10, 0.33 (29%) in optB88-vdW and 0.29 (25%) in RPBE. In rev-vdW-DF2, all of them were too strong. RPBE's error is mostly that of NH₃ and two alkanes, which it binds too weakly or not at all. In rev-vdW-DF2, 7 differences between them of over 0.2 eV (0.61 on average) were 25% off, and 100% had the right sign. So rev-vdW-DF2 missed our pass mark (0.2 eV and 25%, with differences under 50% off and 85% right in sign). Trends between faces are barely tested. No measured case had a halogen, a precursor or a large ligand, or was on Mo or a compound.", "A random 75 early fragments were searched again, about three times as hard and from another seed. In rev-vdW-DF2 that found a state over 0.1 eV lower (3% of a mean formation energy) in 6 of them, by at most 0.8 eV. The larger ones among them had had about 50 to 65 starts on PET-MAD, where later ones have 112."], "first_starts_that_became_something_else_on_PET-MAD": {"cyclo[CCHCHCCHCH]*": 5, "CHCHCCHCCH*": 1, "cyclo[C(CH)CCHCHCH]*": 1, "CHCHC(C)CHCH*": 1, "others": 3}, "formation_energy_eV": {"reaction": "6 CH4(g) → CHCHCCHCHC* + 10 H2(g)", "rev-vdW-DF2": 6.39, "r²SCAN+rVV10": 7.75, "optB88-vdW": 6.6, "RPBE": 8.91, "range": "2.52 eV, 34% of their mean size (1.36 eV without RPBE)", "signs": "agree"}, "in_rev-vdW-DF2": {"bonded": "C to 3 Co (×3); C to 1 Co (×3)", "bonds_to_the_slab_Å": {"C1–Co(s)": [1.81, 1.9, 1.91], "C2–Co(s)": [2.12], "C4–Co(s)": [2.14], "C6–Co(s)": [1.92, 2.13, 2.15], "C7–Co(s)": [2.08], "C9–Co(s)": [1.94, 2.02, 2.07]}, "own_bonds_Å": {"C1–C2": 1.43, "C2–C4": 1.45, "C4–C6": 1.45, "C6–C7": 1.43, "C7–C9": 1.42}, "bader_charge_e": -1.32, "bader_charges_e": {"C1": -0.5, "C2": -0.08, "C4": -0.1, "C6": -0.3, "C7": -0.08, "C9": -0.43}, "work_function_eV": {"clean": 5.21, "with_it": 4.4}, "d_band_centre_of_the_bonded_atoms_when_clean_eV": -1.39, "moment_of_the_cell_μB": {"clean": 106.89, "with_it": 102.27}, "largest_move_of_a_slab_atom_Å": 0.13, "wavenumbers_cm-1": "173 217 244 287 319 357 393 410 462 485 519 541 683 709 745 821 851 968 1012 1090 1129 1163 1186 1294 1312 1357 2686 2987 3022 3056", "poses_and_their_eV_above_it_on_the_structures_mesh": [["C to 3 Co (×3); C to 1 Co (×3)", 0.0], ["C to 3 Co (×3); C to 1 Co (×3)", 0.28], ["C to 3 Co (×4); C to 1 Co (×2)", 0.35]], "structure_Å": "C1 0.00 0.00 1.19; C2 0.50 1.04 2.03; H3 -0.11 1.65 2.70; C4 1.94 0.99 2.13; H5 2.48 1.55 2.91; C6 2.46 -0.22 1.52; C7 3.52 -1.03 2.05; H8 4.10 -0.69 2.92; C9 3.80 -2.27 1.42; H10 4.59 -2.88 1.95; Co(s) -1.18 -0.78 0.06; Co(s) 0.12 1.46 -0.02; Co(s) 1.33 -0.83 0.10; Co(s) 2.58 1.41 0.13; Co(s) 3.89 -0.73 0.03; Co(s) 5.10 -2.92 0.01; Co(s) 2.58 -2.95 0.07"}, "doubts": ["Some of these results are doubtful; see the notes after them."], "notes_on_the_results": {"doubts": ["It changes the cell's moment by -4.6 μB in rev-vdW-DF2, but by -1.8 in r²SCAN+rVV10, so their magnetic states may differ."]}, "run_times": ["a search for a fragment's poses with the learned potential PET-MAD (74 atoms): 670 s on 16 vCPUs (Intel Xeon).", "relaxations with a learned potential, and not DFT (74 atoms): 23 s on one shared H100.", "rev-vdW-DF2 relaxation of a slab, 4 runs (64 to 74 atoms): 82 to 278 s each on 16 vCPUs (AMD EPYC, Intel Xeon).", "rev-vdW-DF2 single point on a slab, with a search for lower electronic states, 3 runs (64 to 74 atoms): 138 to 294 s each on 16 vCPUs (Intel Xeon).", "r²SCAN+rVV10 single point on a slab, with a search for lower electronic states, 2 runs (64 to 74 atoms): 241 to 269 s each on 16 vCPUs (AMD EPYC, Intel Xeon).", "optB88-vdW single point on a slab, with a search for lower electronic states, 2 runs (64 to 74 atoms): 193 to 277 s each on 16 vCPUs (Intel Xeon).", "RPBE single point on a slab, with a search for lower electronic states, 2 runs (64 to 74 atoms): 124 to 945 s each on 16 vCPUs (AMD EPYC, Intel Xeon).", "rev-vdW-DF2 force constants of an adsorbate by finite differences in the DFT code, 2 runs (74 atoms): 537 to 870 s each on 16 vCPUs (AMD EPYC, Intel Xeon)."]}